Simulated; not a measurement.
{"formula": "RbSiAsS4", "space_group": "P2_1/m", "property": "spin–orbit splittings at the band edges", "method": {"name": "r²SCAN with spin–orbit coupling", "program": "dft", "known_error": "In our tests on 11 semiconductors with no atom heavier than tellurium, r²SCAN's split-off energies were typically 5% under the measured ones (in Carrier and Wei, arXiv:cond-mat/0403409), while its gaps are usually too narrow, and its spin splittings have had only one test against measurement (Sakano et al., arXiv:1205.3005)."}, "notes": ["The bands, and so the gap, were made self-consistent with spin–orbit coupling, with no atom moved.", "The crystal has an inversion, which with time reversal keeps every level twofold, so no band's spins are split.", "Coordinates of k are in the reciprocal axes of the conventional cell.", "The remaining notes are on the crystal's structure and ground state.", "The gap in r²SCAN+rVV10 is typically 20 to 30% too narrow, by our tests."], "caution": "The crystal's structure or ground state is in some doubt; see the notes after the results.", "structure": {"cell": {"a": 6.423, "b": 6.532, "c": 9.152, "beta": 110.38}, "sites": [["Rb", "2e", 0.2299, 0.25, 0.4482], ["Si", "2e", 0.7467, 0.25, 0.8263], ["As", "2e", 0.2824, 0.25, 0.0322], ["S", "2e", 0.9031, 0.25, 0.6671], ["S", "2e", 0.9475, 0.25, 0.071], ["S", "4f", 0.4812, 0.0052, 0.2076]], "relaxed_in": "r²SCAN+rVV10", "starting_structure": "a calculated one from the Alexandria database"}, "values": {"r²SCAN_gap_without_the_coupling_eV": 2.3, "r²SCAN_gap_with_the_coupling_eV": 2.3, "valence_top_at": "zone-boundary point k = (0.5, 0, −0.5)", "conduction_bottom_at": "Γ", "valence_spin_splitting_meV": 0, "valence_spin_splitting_coefficient_α_eV_Å": 0, "conduction_spin_splitting_meV": 0, "conduction_spin_splitting_coefficient_α_eV_Å": 0}, "ground_state": {"method": "r²SCAN+rVV10", "program": "dft", "energy_above_hull_meV_per_atom": 43, "magnetic_order": "none"}, "notes_on_the_results": {"notes": ["Without the coupling, neither edge is a threefold level that lies clear of the other bands, so no split-off energy is given.", "The remaining notes are on the crystal's structure and ground state.", "The crystal's relaxation moved far from the starting structure."]}, "run_times": {"this_property": ["r²SCAN single point (14 atoms, 24 k-points): 5 s on 4 vCPUs (AMD EPYC).", "r²SCAN single point (14 atoms, 120 k-points): 8 s on 16 vCPUs (Intel Xeon).", "r²SCAN single point with band energies, 2 runs (14 atoms, 24 k-points): 9 s (bands at 53 k-points) and 11 s (bands at 75 k-points) on 16 vCPUs (Intel Xeon).", "r²SCAN single point with band energies (14 atoms, 24 k-points, bands at 19 k-points): 8 s on 4 vCPUs (AMD EPYC).", "r²SCAN+SOC single point with band energies (14 atoms, 24 k-points, with a search for the band edges over many further k-points): 11 s on 16 vCPUs (Intel Xeon).", "Together these used 11 vCPU-minutes."]}}